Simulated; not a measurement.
{"formula": "BaFeRuP2", "space_group": "I-4m2", "property": "magnetic ordering temperature, exchange couplings and magnons", "method": {"name": "r²SCAN linear response, with a classical Monte Carlo", "program": "The DFT code and UppASD 6.0.2"}, "notes": ["The spins are turned slightly, with all the electrons free to relax, and the energy is mapped on E = −Σ J e·e over pairs of unit vectors, so a positive J favours parallel spins.", "The Curie–Weiss temperature is much rougher than an ordering temperature, and can have the wrong sign where couplings compete.", "A coupling's neighbours are the number of such pairs that an atom of its first site has, on average.", "The remaining notes are on the crystal's structure and ground state.", "r²SCAN puts the magnetic metals Cr, Fe and Co too low in energy beside many of their compounds, so one that has been made can seem unstable, most of all where that element is among its competing phases.", "r²SCAN can give a metal moments that are too large, or that the real one lacks, and can choose the wrong order."], "caution": "Some of these results are doubtful; see the notes after them.", "structure": {"cell": {"a": 3.921, "c": 12.603}, "sites": [["Ba", "2a", 0, 0, 0], ["Fe", "2c", 0, 0.5, 0.25], ["Ru", "2d", 0, 0.5, 0.75], ["P", "4e", 0, 0, 0.3453]], "relaxed_in": "r²SCAN", "starting_structure": "a calculated one from the Alexandria database"}, "values": {"neel_temperature_K": 508, "mean_field_temperature_K": 1160, "curie_weiss_temperature_K": -973, "model_keeps_the_order": true, "magnon_bandwidth_meV": 391, "fastest_magnon_speed_km_per_s": 140, "mean_spins_with_what_they_induce_μB": {"Fe": 1.79}, "chief_couplings": [{"pair": "Fe–Fe", "distance_Å": 3.92, "neighbours": 4, "spins": "opposed", "J_meV": -69.9}, {"pair": "Fe–Fe", "distance_Å": 5.55, "neighbours": 4, "spins": "parallel", "J_meV": 7.3}, {"pair": "Fe–Fe", "distance_Å": 7.84, "neighbours": 4, "spins": "parallel", "J_meV": -2.1}, {"pair": "Fe–Fe", "distance_Å": 8.84, "neighbours": 8, "spins": "opposed", "J_meV": 0.8}, {"pair": "Fe–Fe", "distance_Å": 8.84, "neighbours": 8, "spins": "parallel", "J_meV": 0.1}]}, "ground_state": {"method": "r²SCAN", "program": "dft", "energy_above_hull_meV_per_atom": 48, "magnetic_order": "antiferromagnetic"}, "notes_on_the_results": {"notes": ["The state that began with all its spins parallel has moments of quite other sizes, and lies 129 meV per spin above this order in r²SCAN, which is far less than in the model. So its spins don't follow the model, and none of these values can be relied on.", "In this calculation it is a metal.", "All of one atom's couplings add up to: Fe +300 meV. In such a sum each counts as positive where it favours this order. The model fades them out between 12 and 24 Å, and each sum is of the faded ones, though the chief couplings are given whole. In the model, parallel spins lie 275 meV per spin above this order, with the structure held.", "In the model this order is stable against every small turn, so no spiral, canting or other order lies lower.", "In one direction its order has next to no stiffness, since its layers or chains are hardly coupled or since couplings cancel, and a lone layer or chain of such spins never quite orders. So the Monte Carlo's figure is only an estimate: the temperature at which the order spreads across the finite sample that was simulated, or across one of its layers. Whether and where the real crystal orders would depend on its anisotropy and on quantum fluctuations, which are left out.", "The magnons are from linear spin-wave theory without anisotropy. The long waves' speed in the slowest direction couldn't be settled. The higher magnons would be broadened by the electrons' spin flips.", "The response is on a k-mesh of 576 points, with a smearing of 0.1 eV.", "A metal's distant couplings converge slowly. In our test on 142 metals of up to 16 atoms, by the force theorem, a k-mesh 1.5 times as fine, with the couplings faded out by 36 Å, changed the mean-field temperature by a median 1%. It changed those stiffnesses and magnon speeds that we would give as values by a median 3%, and one in ten by over 14%, and it reversed the order's stability against small turns in 9 of the metals."]}, "run_times": {"this_property": ["r²SCAN single point (10 atoms, 96 k-points, spin-polarised, light settings): 14 s on 4 vCPUs (AMD EPYC).", "r²SCAN single point with exchange couplings (10 atoms, 576 k-points, spin-polarised): 3.7 min on 16 vCPUs (Intel Xeon).", "UppASD, classical Heisenberg Monte Carlo temperature scan with the model's ground state and spin waves (2 spins and 610 couplings per cell, supercells of some thousands of spins): 10 min on 2 vCPUs (AMD EPYC).", "Together these used 80 vCPU-minutes."]}}